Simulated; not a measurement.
{"formula": "Al2Mo3O12", "space_group": "P2_1/c", "property": "the electronic and static permittivities, Born charges and optical vibrations at Γ", "method": {"name": "the dielectric response, starting from the crystal as relaxed in LDA", "program": "our DFT code", "run_in": "LDA", "as_run": ["Our DFT code calculated the response to a field and the vibrations at Γ by perturbation theory in LDA, for the relaxed crystal."], "by_quantity": ["birefringence: LDA, of the electrons alone, at long wavelengths; in size", "refractive index: LDA, of the electrons alone, at long wavelengths"], "in_general": "Perturbation theory gives the electronic permittivity and, except in most magnets, the Born charges. Where it can't take the ground state's functional, another stands in. Harmonic vibrations give the ions' part. Against measurements, r²SCAN's electronic permittivity was typically 5% off (HSE06's 2%), at worst 31% high or 66% low, and the top frequency 3%. Across 120 crystals, r²SCAN's static permittivity was typically 4% off below 20, and 21% above. Our DFT code gives the electrons' response and force constants. A repeat uses VASP. Our own scripts take slopes where runs give only forces or Berry phases, impose symmetry and sum rules, find the modes, and apply Gonze and Lee's formulas."}, "notes": ["Our DFT code calculated the response to a field and the vibrations at Γ by perturbation theory in LDA, for the relaxed crystal."], "values": {"electronic_permittivity": 3.3, "static_permittivity": 6.7, "refractive_index": 1.816, "birefringence": 0.024, "lowest_optical_vibration_at_Γ_in_cm⁻¹": 35, "highest_vibration_at_Γ_without_the_longitudinal_shift_in_cm⁻¹": 1048, "highest_vibration_at_Γ_with_the_longitudinal_shift_in_cm⁻¹": 1050}, "structure": {"cell": {"a": 15.267, "b": 8.97, "c": 15.216, "beta": 109.12}, "sites": [["Al", "4e", 0.049, 0.0401, 0.1758], ["Al", "4e", 0.185, 0.0267, 0.5662], ["Al", "4e", 0.3178, 0.5363, 0.4367], ["Al", "4e", 0.419, 0.5207, 0.811], ["Mo", "4e", 0.0185, 0.7467, 0.0146], ["Mo", "4e", 0.1355, 0.126, 0.7754], ["Mo", "4e", 0.2147, 0.6293, 0.8626], ["Mo", "4e", 0.2529, 0.1152, 0.1127], ["Mo", "4e", 0.3832, 0.6197, 0.2326], ["Mo", "4e", 0.4887, 0.2478, 0.4945], ["O", "4e", 0.0047, 0.6065, 0.5851], ["O", "4e", 0.0213, 0.6868, 0.4064], ["O", "4e", 0.0477, 0.4973, 0.2799], ["O", "4e", 0.0739, 0.1216, 0.5038], ["O", "4e", 0.0965, 0.1885, 0.2653], ["O", "4e", 0.1215, 0.6505, 0.0699], ["O", "4e", 0.1244, 0.5989, 0.7576], ["O", "4e", 0.144, 0.0767, 0.1239], ["O", "4e", 0.1694, 0.0848, 0.679], ["O", "4e", 0.1961, 0.5309, 0.9542], ["O", "4e", 0.2339, 0.1108, 0.8751], ["O", "4e", 0.2259, 0.6788, 0.3861], ["O", "4e", 0.2497, 0.2046, 0.567], ["O", "4e", 0.277, 0.5152, 0.5383], ["O", "4e", 0.2946, 0.5663, 0.132], ["O", "4e", 0.3194, 0.5704, 0.8507], ["O", "4e", 0.3387, 0.1039, 0.2223], ["O", "4e", 0.3585, 0.5631, 0.3325], ["O", "4e", 0.3919, 0.685, 0.7314], ["O", "4e", 0.41, 0.1059, 0.9853], ["O", "4e", 0.4018, 0.6838, 0.4997], ["O", "4e", 0.4485, 0.1333, 0.3968], ["O", "4e", 0.4865, 0.5352, 0.2323], ["O", "4e", 0.4986, 0.6453, 0.9035]], "relaxed_in": "LDA", "starting_structure": "a measured one from the Crystallography Open Database"}, "notes_on_the_results": {"notes": ["Electronic permittivity ε∞, with the ions held: 3.30 along b, and from 3.25 to 3.34 in the plane of a and c, with a mean of 3.30. Well below the gap and above the vibrations, the mean gives a refractive index of 1.816, and the birefringence is 0.024.", "Born charges in e, as means over directions, with their range over an element's sites: Al +4.27 to +4.43, Mo +3.66 to +3.85, O −1.82 to −1.58.", "Static permittivity, with the ions free and the cell held: 6.84 along b, and from 6.49 to 6.81 in the plane of a and c, with a mean of 6.72. Of the 3.42 that the ions add to the mean, 0.27 comes from the vibration at 447 cm⁻¹ (kinetic energy 70% Al and 21% O). The lowest vibration that adds 0.1 or more is at 373 cm⁻¹ (78% O and 17% Al), and adds 0.11. The polar vibrations' mean frequency, weighted by what each adds and taken over inverse squares, is 353 cm⁻¹. That leaves out those under 95 cm⁻¹, which together add only 0.09.", "Optical vibrations at Γ, without the longitudinal shift, run from 35 to 1048 cm⁻¹, and number 405. The lowest one's kinetic energy is 52% O and 43% Mo, and the highest one's 89% O and 10% Mo. With the field that a long polar wave brings, the highest frequency in any direction is 1050 cm⁻¹."]}, "run_times": {"this_calculation": ["Our DFT code, LDA DFPT Γ-point phonons, permittivity and Born charges with their ground state (136 atoms, 9 k-points, further k-points of its own for the field's response): 90 min on 16 vCPUs (Intel Xeon)."]}}